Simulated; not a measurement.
{"step": "CH3CH(CH3)OH* → CH3CH(CH2)OH* + H*", "covered_by": "PF3*, 3 in the cell, or 2.9 a nm²", "face": "Ir(111)", "about": "Part of a network of reactions for the thermal atomic layer deposition of Ir on itself. The slab was cut from the crystal at rev-vdW-DF2's lattice (a = 3.859 Å), and is 11.1 Å thick, with its lowest 67% of atoms held. In rev-vdW-DF2's tests of this slab with Cl, CO and an adatom, a finer k-mesh than the energies' moved an energy of adsorption by up to 0.02 eV (1.0%), a wider cell (where the site was the same) by 0.05 eV (2.3%), and more held layers by 0.06 eV (2.9%), where the percentages are of those energies' mean size.", "method": "Plane-wave PAW DFT in our DFT code. rev-vdW-DF2 made the structures and vibrations, from starts that learned potentials proposed, and r²SCAN+rVV10, optB88-vdW and RPBE are single points on those structures. optB88-vdW is close kin to rev-vdW-DF2, so their agreement shows little. RPBE has no dispersion, so it binds large fragments too weakly, to the slab and to each other. A star marks what is adsorbed. Energies are electronic, with no zero-point energy unless they say so. PET-MAD ran with D3 dispersion. The slab is Ir96, with its lowest 64 atoms held, in a cell of 1.03 nm² by 30 Å, with a dipole correction. Its k-mesh is 2×2 shifted for structures and 3×3 shifted for energies, which are extrapolated from a Gaussian smearing of 0.2 eV. Each energy had a search for lower electronic states. rev-vdW-DF2's also tested for a magnet, and the other methods have spin only where it found one. In a bond or a structure the slab's atoms are marked (s) and the layer's (l), and z is from the slab's highest atom under the layer alone. Atoms count as bonded within 1.22 times the sum of their covalent radii plus 0.1 Å, and hollows of different stacking aren't told apart. Wavenumbers are with the slab held still, so by the reduced mass the stretch of a bond to one of its atoms is too low, by up to about half where that atom is much the lighter. The layer is held still too, so the stretch of a heavy atom's bond to one of its light atoms can be several times too low. The layer's copies are spectators, and whatever the equation names is added to them. Every structure has that same count, which stay whole on the slab but are arranged anew, and its energy is taken against the layer alone, as its own search arranged it, which needn't be the lowest way. What is added can squeeze the spectators into the rest of a small cell, which can cost more than on a wide face at this coverage. Only a metal atom that is added, bare or in a complex, may bond to spectators, and not if one of its ligands is their like. Any other bond to one counts as another species, and so as another step. Whether such a layer would form, or last at a process's temperature, isn't tested here. Each reactant and product is at its lowest found, in a cell of its own with the whole layer.", "the_layer_alone_in_rev-vdW-DF2": {"copies_by_their_bonds": {"P to 1 Ir": 3}}, "search": "The learned potential PET-MAD began 18 scans and 40 guesses with the bonds half made, tried tops in 112 further arrangements of the spectators, and refined the lowest. DFT tried 3 of its lowest paths, and a lower one may exist. Moves between sites, of the spectators too, are taken to be faster than the step.", "known_errors": ["Against 15 barriers of small molecules on Ru, Rh, Ir and NiAl, derived from measurements (three are those of functionals that match molecular beams, one of them RPBE), the mean absolute error was 0.41 eV (46% of the mean size) in rev-vdW-DF2, 0.50 (55%) in r²SCAN+rVV10, 0.35 (39%) in optB88-vdW and 0.16 (18%) in RPBE. On average rev-vdW-DF2 put the 7 from the gas 0.56 eV (77%) too low, the 5 splittings on the surface 0.29 eV (31%) too low and the 3 recombinations 0.28 eV (22%) too high. In rev-vdW-DF2, 29 differences between them of over 0.2 eV (0.87 on average) were 58% off, and 86% had the right sign. So rev-vdW-DF2 missed our pass mark (0.2 eV and 25%, with differences under 50% off and 85% right in sign). RPBE met it. Trends between faces are barely tested. No measured case had a halogen, a precursor or a large ligand, or was on Mo or a silicide.", "That check is of clean faces. Among spectators only two values were checked, water's binding among O on Ru and CO's barrier to burning among O on Rh (with 0.44 of a layer, against the measured 0.5), and the mean absolute error was 0.18 eV (20% of the mean size) in rev-vdW-DF2, 0.33 (37%) in r²SCAN+rVV10, 0.18 (21%) in optB88-vdW and 0.27 (30%) in RPBE. These are too few for a pass.", "A lower arrangement may exist. A fragment that is no step's reactant has seldom had such a start.", "Of 161 random states and tops on covered faces, a search twice as long from another seed found one lower by over 0.1 eV for 29 (18%), by 1.12 eV at most, and only a higher one for 25. It found one for 1 of the 2 that had none.", "In 14 random cases with no spin in the narrower cells, VASP's r²SCAN+rVV10 gave the saddles' heights over their two ends within 0.008 eV of this program's on average (1.0% of their mean size), and 0.04 eV at worst."], "outcome": "The top is a saddle that was converged on DFT's forces, with a negative curvature along its mode. DFT relaxations from its two sides gave the structures before and after it. Those could stop at 0.05 eV/Å, so either may be a shelf and no true minimum.", "top_above_the_reactants_eV": {"covered": {"rev-vdW-DF2": 0.7, "r²SCAN+rVV10": 0.6, "optB88-vdW": 0.82, "RPBE": 1.08, "range": "0.48 eV, 60% of their mean size (0.22 eV without RPBE)"}, "clean": {"rev-vdW-DF2": 0.66, "r²SCAN+rVV10": 0.59, "optB88-vdW": 0.78, "RPBE": 0.91}}, "top_above_the_free_molecule_eV": {"covered": {"rev-vdW-DF2": -0.24, "r²SCAN+rVV10": -0.52, "optB88-vdW": -0.25, "RPBE": 1.17, "range": "1.69 eV, 310% of their mean size (0.28 eV without RPBE)", "signs": "differ, but only by RPBE's"}, "clean": {"rev-vdW-DF2": -0.2, "r²SCAN+rVV10": -0.5, "optB88-vdW": -0.13, "RPBE": 0.95}}, "rise_of_the_top_from_the_clean_face_eV": {"rev-vdW-DF2": -0.04, "r²SCAN+rVV10": -0.02, "optB88-vdW": -0.12, "RPBE": 0.22, "range": "0.34 eV, of values near zero (0.10 eV without RPBE)", "signs": "differ, but only by RPBE's"}, "rates": {"about": "By transition-state theory, at kT/h over the highest in free energy of the top and the two sides, with no tunnelling, diffusion or count of equivalent paths. Where two fragments meet, a constant is per site, and is to be multiplied by both coverages. The adsorbate's atoms vibrate harmonically on a rigid slab, with imaginary modes and those under 50 cm⁻¹ raised to that, which understates the entropy of what is loosely bound. They leave out the layer's own vibrations and the entropy of its arrangements. The products apart have no energy here, so no rise to them is counted.", "°C": [200, 300, 400], "forward": {"rev-vdW-DF2_zero_point_change_to_the_top_eV": -0.12, "rev-vdW-DF2_prefactor_over_the_top_at_300_°C_per_s": "4.6e+11", "log10_rate_constant_per_s": {"rev-vdW-DF2": [5.5, 6.6, 7.4], "r²SCAN+rVV10": [6.6, 7.5, 8.1], "optB88-vdW": [4.2, 5.5, 6.4], "RPBE": [1.4, 3.2, 4.5], "range": [5.2, 4.3, 3.6], "range_without_RPBE": [2.4, 2.0, 1.7]}}, "from_the_gas": {"about": "Of an ideal gas that is trapped at every collision, and then either leaves or takes this step, on 15 sites a nm². It assumes a free way to where the path begins, which may be a ready hole in the layer, so the real chance may be orders of magnitude lower.", "collisions_per_site_and_s_at_10_Pa": [10000.0, 9500.0, 8700.0], "log10_chance_per_collision_if_the_way_in_is_free": {"rev-vdW-DF2": [-2.0, -2.4, -2.7], "r²SCAN+rVV10": [0.0, -0.3, -0.7], "optB88-vdW": [-1.8, -2.3, -2.6], "RPBE": [-17.0, -14.8, -13.3], "range": [17.0, 14.5, 12.6], "range_without_RPBE": [2.0, 2.1, 2.0]}}}, "in_rev-vdW-DF2": {"apart": {"CH3CH(CH3)OH*": "O to 1 Ir", "H*": "H to 1 Ir"}, "along_the_path": {"before": {"eV_against_the_top_on_the_structures_mesh": -0.6, "parting_C7–H9_Å": 1.11, "bonded": "O to 1 Ir"}, "top": {"eV_against_the_top_on_the_structures_mesh": 0.0, "parting_C7–H9_Å": 1.47, "bonded": "C to 1 Ir; H to 1 Ir; O to 1 Ir"}, "after": {"eV_against_the_top_on_the_structures_mesh": -0.55, "parting_C7–H9_Å": 2.44, "bonded": "C to 1 Ir; H to 3 Ir; O to 1 Ir"}}, "at_the_top": {"bonds_to_the_slab_Å": {"C7–Ir(s)": [2.29], "H9–Ir(s)": [1.64], "O11–Ir(s)": [2.25]}, "own_bonds_Å": {"C1–C5": 1.52, "C5–C7": 1.51, "C5–O11": 1.47}, "bader_charge_e": 0.17, "bader_charges_e": {"C1": 0.02, "C5": 0.43, "C7": -0.12, "O11": -1.02}, "work_function_eV": {"the_layer_alone": 5.55, "with_it": 4.71}, "wavenumbers_cm-1": "784i 75 108 141 172 204 238 275 371 421 475 552 572 743 826 904 980 1043 1076 1115 1176 1241 1291 1347 1361 1388 1438 1441 1981 2872 2937 2951 3003 3016 3031 3534", "to_the_nearest_spectators_Å": ["H6–F(l) 2.37", "H12–F(l) 2.49", "O11–P(l) 3.11"], "structure_Å": "C1 0.00 0.00 4.18; H2 -0.05 -1.06 4.47; H3 -0.83 0.52 4.67; H4 0.95 0.42 4.53; C5 -0.13 0.15 2.67; H6 -1.09 -0.27 2.32; C7 -0.01 1.58 2.20; H8 -0.62 2.22 2.86; H9 -1.10 1.97 1.29; H10 1.02 1.97 2.27; O11 0.94 -0.63 2.04; H12 0.81 -1.58 2.26; Ir(s) -0.22 1.73 -0.07; Ir(s) 1.12 -0.64 -0.20; F(l) -2.61 -1.94 3.06; F(l) 0.89 -3.97 2.93; P(l) 4.05 -0.58 2.14"}}, "doubts": ["The barrier to getting through the layer from the gas has no estimate here, and may be what limits this step."], "run_times": ["a search for a fragment's layers with the learned potential PET-MAD (128 atoms): 2,328 s on 16 vCPUs (AMD EPYC).", "anneals by molecular dynamics, and relaxations with a learned potential, and not DFT (108 atoms): 124 s on one shared H100.", "relaxations with a learned potential, and not DFT (108 atoms): 2 s on one shared H100.", "rev-vdW-DF2 relaxation of a slab in our DFT code, 4 runs (108 atoms): 72 to 129 s each on 16 vCPUs (AMD EPYC).", "rev-vdW-DF2 single point on a slab in our DFT code, with a search for lower electronic states, 4 runs (108 to 120 atoms): 66 to 738 s each on 16 vCPUs (AMD EPYC, Intel Xeon).", "a search for a fragment's poses with the learned potential PET-MAD (108 atoms): 868 s on 16 vCPUs (AMD EPYC).", "a search for a step's saddles with the learned potential PET-MAD, 2 runs (108 to 120 atoms): 741 to 2,901 s each on 16 vCPUs (AMD EPYC, Intel Xeon).", "a search for a fragment's poses among spectators with the learned potential PET-MAD (120 atoms): 1,104 s on 16 vCPUs (Intel Xeon).", "rev-vdW-DF2 search for a saddle and its ends in our DFT code, with the learned potential PET-MAD choosing the steps (120 atoms): 1,670 s on 16 vCPUs (AMD EPYC).", "r²SCAN+rVV10 single point on a slab in our DFT code, with a search for lower electronic states, 2 runs (108 to 120 atoms): 309 to 377 s each on 16 vCPUs (AMD EPYC, Intel Xeon).", "optB88-vdW single point on a slab in our DFT code, with a search for lower electronic states, 2 runs (108 to 120 atoms): 106 to 170 s each on 16 vCPUs (AMD EPYC, Intel Xeon).", "RPBE single point on a slab in our DFT code, with a search for lower electronic states, 2 runs (108 to 120 atoms): 60 to 76 s each on 16 vCPUs (AMD EPYC).", "rev-vdW-DF2 force constants of an adsorbate by finite differences in our DFT code, 2 runs (120 atoms): 1,306 to 1,450 s each on 16 vCPUs (Intel Xeon)."]}